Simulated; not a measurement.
{"formula": "NaTlCa2Cl8", "space_group": "P2/m", "property": "electric field gradients and quadrupole couplings", "method": {"name": "r²SCAN+rVV10", "program": "dft", "known_error": "In our tests on 74 crystals, 83 quadrupole couplings of various elements lay typically 10% from the measured ones, and within 25% four times in five, though small ones can be far off."}, "notes": ["The gradients are for atoms at rest. Vzz is the tensor's principal value of largest size. A coupling is the size of eQVzz/h, for the isotope's tabulated quadrupole moment Q (Stone, IAEA, INDC(NDS)-0833, 2021). A site's number counts its element's sites in the structure's order.", "Spin–orbit coupling is left out, which can move the gradients at and beside Tl. In our tests it moved some heavy elements' by next to nothing, and Bi's in Bi₂Se₃ by over half.", "We haven't compared a gradient at Tl with measurement, so the known error doesn't cover it.", "The remaining notes are on the crystal's structure and ground state.", "The gap of a halide in r²SCAN+rVV10 is typically 25 to 35% too narrow, by our tests."], "caution": "Some of these results are doubtful; see the notes after them.", "values": {"sites": {"Na": {"Vzz_1e21_V_per_m2": 0.52, "asymmetry": 0.86, "isotope": "23Na", "quadrupole_coupling_size_MHz": 1.32, "highest_NQR_line_MHz": 0.736}, "Tl": {"Vzz_1e21_V_per_m2": 14.1, "asymmetry": 0.27}, "Ca": {"Vzz_1e21_V_per_m2": -1.15, "asymmetry": 0.98, "isotope": "43Ca", "quadrupole_coupling_size_MHz": 1.14, "highest_NQR_line_MHz": 0.218}, "Cl1": {"Vzz_1e21_V_per_m2": -3.1, "asymmetry": 0.12, "Vzz_axis": "at 85° to its shortest bond (to Ca)", "isotope": "35Cl", "quadrupole_coupling_size_MHz": 6.13, "highest_NQR_line_MHz": 3.07}, "Cl2": {"Vzz_1e21_V_per_m2": 11.0, "asymmetry": 0.54, "Vzz_axis": "towards a neighbouring Tl", "isotope": "35Cl", "quadrupole_coupling_size_MHz": 21.7, "highest_NQR_line_MHz": 11.4}, "Cl3": {"Vzz_1e21_V_per_m2": 15.6, "asymmetry": 0.31, "Vzz_axis": "towards a neighbouring Tl", "isotope": "35Cl", "quadrupole_coupling_size_MHz": 30.8, "highest_NQR_line_MHz": 15.6}}}, "structure": {"cell": {"a": 6.088, "b": 8.159, "c": 6.426, "beta": 90.01}, "sites": [["Na", "1a", 0, 0, 0], ["Tl", "1b", 0, 0.5, 0], ["Ca", "2l", 0.5, 0.2453, 0.5], ["Cl", "2m", 0.2646, 0, 0.6612], ["Cl", "2n", 0.2508, 0.5, 0.656], ["Cl", "4o", 0.2384, 0.2679, 0.1503]], "relaxed_in": "r²SCAN+rVV10", "starting_structure": "a calculated one from the Alexandria database"}, "ground_state": {"method": "r²SCAN+rVV10", "program": "dft", "energy_above_hull_meV_per_atom": 24, "magnetic_order": "none"}, "notes_on_the_results": {"notes": ["By Löwdin's projections, Cl1's p orbital along the axis of Vzz holds 1.90 electrons, and the two across it 1.85 each on average; Cl2's p orbital along the axis of Vzz holds 1.70 electrons, and the two across it 1.89 each on average; Cl3's p orbital along the axis of Vzz holds 1.65 electrons, and the two across it 1.92 each on average. These counts move charge from anions to cations, so they compare only between sites with like neighbours, and to about 0.03 electron. In our tests such counts followed large changes of a gradient, but not always those of about 10%.", "Where the asymmetry is near 1, Vzz's sign and axis say little."]}, "run_times": {"this_property": ["r²SCAN+rVV10 single point with electric field gradients (12 atoms, 108 k-points): 4 s on 16 vCPUs (AMD EPYC).", "r²SCAN+rVV10 single point (12 atoms, 108 k-points): 10 s on 16 vCPUs (Intel Xeon).", "Together these used 3.7 vCPU-minutes."]}}